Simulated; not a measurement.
{"formula": "NaCaIrH6", "space_group": "F-43m", "property": "Pockels effect", "method": {"name": "r²SCAN perturbation theory for χ⁽²⁾, the Raman tensors, the Born charges and the vibrations at Γ, in a clamped cell at 0 K and at low optical frequency", "program": "The DFT code, with our own scripts for combining those by Veithen, Gonze and Ghosez's formula", "known_error": "In our tests on ten bulk crystals with gaps over 1.5 eV in r²SCAN, a main entry was typically 16% from the measured one and 0.6 to 1.3 times it, but three or four times off against films of AlN and GaN, and other entries were rougher."}, "notes": ["r is in Voigt's notation, with x, y and z along a, b and c. Symmetry gives the entries that aren't listed, and all change sign in the inverted crystal.", "Each largest value is over all polarisations of the light and directions of the field. The field's sense, which isn't given, is the one that makes r positive, and its parts' signs follow that.", "A field E changes the refractive index n by −n³rE/2.", "A direction in square brackets is a lattice vector's.", "The values leave out spin–orbit coupling.", "The remaining notes are on the crystal's structure and ground state.", "The gap in r²SCAN is typically 20 to 30% too narrow, by our tests.", "With spin–orbit coupling a gap in r²SCAN is usually too narrow, so it needn't be nearer the real one than the gap without."], "structure": {"cell": {"a": 7.175}, "sites": [["Na", "4a", 0, 0, 0], ["Ca", "4b", 0.5, 0.5, 0.5], ["Ir", "4c", 0.25, 0.25, 0.25], ["H", "24g", 0.0177, 0.25, 0.25]], "relaxed_in": "r²SCAN", "starting_structure": "a calculated one from the Materials Project"}, "values": {"largest_r_pm_per_V": 3.8, "largest_n3r_pm_per_V": 26.6, "largest_n3r_over_the_permittivity_along_the_field_pm_per_V": 3.26, "of_the_largest_r": {"light_polarised": "along [111]", "field": "along [111]", "electrons_part_pm_per_V": 1.57, "ions_part_pm_per_V": 2.23, "clamped_permittivity_along_the_field": 8.15, "vibrations_that_give_most": [{"frequency_cm-1": 163, "part_pm_per_V": 1.43, "kinetic_energy": "50% on Na, 27% on Ca and 23% on Ir"}, {"frequency_cm-1": 186, "part_pm_per_V": 0.41, "kinetic_energy": "57% on Ca and 41% on Na"}, {"frequency_cm-1": 837, "part_pm_per_V": 0.4, "kinetic_energy": "100% on H"}]}, "r_pm_per_V": {"r41": 3.29}, "electrons_parts_pm_per_V": {"r41": 1.36}, "ions_parts_pm_per_V": {"r41": 1.93}, "refractive_index": 1.913}, "ground_state": {"method": "r²SCAN", "program": "dft", "energy_above_hull_meV_per_atom": 0, "magnetic_order": "none"}, "notes_on_the_results": {"notes": ["The electrons' response keeps r²SCAN's own gap, which is about 4.4 eV on its k-mesh, though a mesh can miss the band edges. The cell is clamped, as above its acoustic resonances, so the part that a piezoelectric strain adds is left out.", "The product n³r is largest for about the same light and field as r.", "The ratio of n³r to the clamped permittivity along the field is largest for about the same light and field as r."]}, "run_times": {"this_property": ["r²SCAN DFPT Raman tensors and χ⁽²⁾ with their ground state (9 atoms, 3×3×3 k-mesh, 5×5×5 k-mesh for the density and further k-points of its own for the field's response): 14 s on 16 vCPUs (AMD EPYC).", "r²SCAN DFPT Γ-point phonons, permittivity and Born charges with their ground state (9 atoms, 5×5×5 k-mesh, further k-points of its own for the field's response): 23 s on 4 vCPUs (AMD EPYC).", "Together these used 5.3 vCPU-minutes."]}}